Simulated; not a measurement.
{"property": "binding energies and charge levels of a defect pair", "host": "anatase TiO₂", "formula": "TiO2", "space_group": "I4_1/amd", "defect": "Mg on a site of Ti next to Y on a site of Ti", "symbol": "Mg_Ti–Y_Ti", "method": "The defects' values and the gaps are calculated by DFT, and not measured. The main ones are the hybrid HSE06's, with r²SCAN's beside them where those were obtained. The program is the DFT code, a plane-wave PAW code, at 420 eV, with one mean-value k-point in each supercell. In every functional the cell is held at r²SCAN's lattice, and the host's sites and the distances between them are r²SCAN's. At each charge r²SCAN relaxed many starts in the small cell (sites, bonds made or broken, spins and random moves), and the best of those in the main cell. HSE06 then relaxed the best few at the charges that might be stable, with further starts where a carrier might settle on one atom. Charged cells have Kumagai and Oba's correction (Phys. Rev. B 89, 195205), by our own code, with the static permittivity. Band edges are the perfect crystal's in the same functional, a hybrid's from a coarse mesh plus r²SCAN's change to a fine one, and they aren't shifted to the measured gap. As a check of the size, r²SCAN's lowest structures were relaxed again in the large cell. There is no spin–orbit coupling, dispersion term or vibrational energy. Each run's spin is collinear and fixed. Open shells with no net spin were tried only on dangling bonds in a covalent crystal, or where some moments had turned over by themselves. Holes on separate anions were mostly tried only with parallel spins, so their net spin is undecided.", "known_error": "Against 60 measured levels of pairs, most of them in Si and none a deep one in an oxide, this method's HSE06 missed by 0.09 eV on average and by at most 0.42, so close levels or spins may be in the wrong order, and 14 of the 60 came out metastable or at or beyond a band's edge. Against 18 measured binding energies HSE06 missed by 0.21 eV on average and by at most 0.74, nearly always binding too strongly. Other functionals' values weren't checked against measurements. Levels in wide-gap oxides and nitrides are probably less sure, since they move with the share of exact exchange. The large cell moved about 95% of r²SCAN's levels and bindings by 0.09 eV or less, though it tends to move a layered host's further. Searching 61 defects again, with three times the random moves, found a lower state in HSE06 for 5 of them, by 0.2 to 0.5 eV, and at 7 of 183 stable charges.", "definitions": "The two parts are nearest neighbours of their kinds of site, and an interstitial lies beside its partner or on an atom beside it. A binding energy is the separate parts' energy less the pair's, so it's positive where they attract. At a fixed charge the parts share it in the cheapest way that their counted states allow, which may leave a hole (h⁺) or an electron (e⁻) to the crystal. At a given Fermi level each has its own stable charge, and electrons come and go at that level. A neutral defect is the lowest of its neutral state and its charged ones with their carriers given to the crystal, at the band's edge or self-trapped. Each charge has the lowest sites, shape and spin that were found for it, so a level may join states on unlike sites. Levels are thermodynamic. Stable charges, structures and unlabelled values are HSE06's. A level at or just beyond an edge is of a localised state, and may lie inside the real gap, above all where HSE06's is too narrow. Another functional's values are for the same charges, from its own valence band, and may lie outside its own gap. They're left out where no such state was obtained in it, or its lowest isn't counted. A state isn't counted if a carrier has over 30% of its weight spread on the far half of the atoms, so shallow, hydrogen-like levels are missing, and such a donor or acceptor shows as charged across the gap. Nor is one in which the host breaks down at an extreme charge, by joining its anions with more holes than the parts bring or by further atoms leaving their sites, though most that have a milder charge's shape do count, as do most pairs with v_O at +2. Such states weren't searched in full. A state's energy is its cell's less the perfect cell's, with its electrons exchanged at the valence band's top and no reservoir for its atoms. Its nearest atoms are in Å from its middle. An atom's moment is the spin in its share of the cell, which can be a neighbour's dangling bond's. A small v is a vacancy.", "notes_with_values_in_HSE06_unless_they_name_another_method": ["Some of these results are doubtful; see the notes after them."], "band_gap_eV": {"HSE06": 3.65, "r2SCAN": 2.53}, "binding_energies": {"at_fixed_charge": [{"reaction": "Mg_Ti(0) + Y_Ti(+1) → Mg_Ti–Y_Ti(+1)", "doubt": "Undecided, since in HSE06 it would move by -0.7 eV with the rearranged states that aren't counted.", "binding_eV": {"HSE06": 0.92, "r2SCAN": 0.92}}, {"reaction": "Mg_Ti(0) + Y_Ti(0) → Mg_Ti–Y_Ti(0)", "doubt": "Undecided, since in HSE06 it would move by -0.6 eV with the rearranged states that aren't counted.", "binding_eV": {"HSE06": 0.92, "r2SCAN": 0.96, "r2SCAN_in_the_large_cell": 0.93}}, {"reaction": "Mg_Ti(0) + Y_Ti(-1) → Mg_Ti–Y_Ti(-1)", "binding_eV": {"HSE06": 0.52, "r2SCAN": 0.62, "r2SCAN_in_the_large_cell": 0.61}}, {"reaction": "Mg_Ti(-2) + Y_Ti(-1) → Mg_Ti–Y_Ti(-3)", "binding_eV": {"HSE06": -0.16, "r2SCAN": -0.19, "r2SCAN_in_the_large_cell": -0.23}}], "by_fermi_level_in_HSE06": [{"fermi_level": "the host's own trapped hole's", "reaction": "Mg_Ti(+2) + Y_Ti(+1) + 2 e⁻ → Mg_Ti–Y_Ti(+1)", "doubt": "Undecided, since in HSE06 it would move by -2.4 eV with the rearranged states that aren't counted.", "binding_eV": {"HSE06": 0.58}}, {"fermi_level": "mid-gap", "reaction": "Mg_Ti(-2) + Y_Ti(-1) → Mg_Ti–Y_Ti(-3)", "binding_eV": {"HSE06": -0.16}}, {"fermi_level": "the conduction band's bottom", "reaction": "Mg_Ti(-2) + Y_Ti(-1) → Mg_Ti–Y_Ti(-3)", "binding_eV": {"HSE06": -0.16}}], "between_neutral_defects_in_HSE06": {"binding_eV": {"HSE06": 0.92}, "with_their_carriers_in_the_crystal": []}}, "stable_charges_in_HSE06": [1, 0, -1, -3], "charge_transition_levels": [{"transition": "(+1/0)", "above_valence_band_eV": {"HSE06": 0.86, "r2SCAN": 0.14}, "below_conduction_band_in_HSE06_eV": 2.79}, {"transition": "(0/-1)", "above_valence_band_eV": {"HSE06": 1.34, "r2SCAN": 0.6, "r2SCAN_in_the_large_cell": 0.59}, "below_conduction_band_in_HSE06_eV": 2.31}, {"transition": "(-1/-3)", "above_valence_band_eV": {"HSE06": 1.45, "r2SCAN": 0.67, "r2SCAN_in_the_large_cell": 0.69}, "below_conduction_band_in_HSE06_eV": 2.19}], "levels_of_metastable_charges_between": [{"transition": "(-1/-2)", "above_valence_band_eV": {"HSE06": 1.8, "r2SCAN": 0.92}, "below_conduction_band_in_HSE06_eV": 1.85}, {"transition": "(-2/-3)", "above_valence_band_eV": {"HSE06": 1.11, "r2SCAN": 0.41}, "below_conduction_band_in_HSE06_eV": 2.54}], "parts_alone": {"Mg_Ti": {"stable_charges_in_HSE06": [2, 1, 0, -2], "charge_transition_levels": [{"transition": "(+2/+1)", "above_valence_band_eV": {"HSE06": 0.56, "r2SCAN": -0.06}, "below_conduction_band_in_HSE06_eV": 3.09}, {"transition": "(+1/0)", "above_valence_band_eV": {"HSE06": 0.79, "r2SCAN": 0.1, "r2SCAN_in_the_large_cell": 0.11}, "below_conduction_band_in_HSE06_eV": 2.86}, {"transition": "(0/-2)", "above_valence_band_eV": {"HSE06": 1.11, "r2SCAN": 0.26, "r2SCAN_in_the_large_cell": 0.27}, "below_conduction_band_in_HSE06_eV": 2.54}], "levels_of_metastable_charges_between": [{"transition": "(0/-1)", "above_valence_band_eV": {"HSE06": 1.3, "r2SCAN": 0.29, "r2SCAN_in_the_large_cell": 0.29}, "below_conduction_band_in_HSE06_eV": 2.35}, {"transition": "(-1/-2)", "above_valence_band_eV": {"HSE06": 0.93, "r2SCAN": 0.23, "r2SCAN_in_the_large_cell": 0.24}, "below_conduction_band_in_HSE06_eV": 2.72}]}, "Y_Ti": {"stable_charges_in_HSE06": [1, 0, -1], "charge_transition_levels": [{"transition": "(+1/0)", "above_valence_band_eV": {"HSE06": 0.85, "r2SCAN": 0.18, "r2SCAN_in_the_large_cell": 0.17}, "below_conduction_band_in_HSE06_eV": 2.79}, {"transition": "(0/-1)", "above_valence_band_eV": {"HSE06": 0.94, "r2SCAN": 0.26, "r2SCAN_in_the_large_cell": 0.27}, "below_conduction_band_in_HSE06_eV": 2.7}]}}, "states": [{"method": "HSE06", "charge": 1, "stable_for_fermi_levels_eV": [0.0, 0.86], "net_spin_μB": 2, "structure": "One O lies between the sites, with 1 O at 1.30 Å and 1 Ti at 2.10 Å. One Mg lies on a 6-fold site of Ti, with 5 O at 1.96 to 2.03 Å. One Y lies on a 6-fold site of Ti, with 6 O at 2.14 to 2.35 Å. A 3-fold site of O is empty, 1.36 Å from the O, 2.08 Å from the Mg and 4.14 Å from the Y. Its largest moments, in μB, are 0.90 on O, 0.58 on O and 0.38 on O.", "energy_eV": {"HSE06": -770.358}, "of_which_Kumagai_Oba_correction_eV": 0.036, "nearest_atoms": ["O -0.89 -1.34 -1.21", "Mg 0.30 -0.83 1.14", "Y 0.30 2.90 1.02", "O -1.54 -2.45 -1.38", "O 0.29 0.86 0.15", "O 0.45 -2.71 0.49", "O 2.26 -0.73 1.53", "O -1.67 -0.76 1.53", "O 0.30 -0.70 3.16", "Ti 0.50 -2.90 -1.36", "O 2.35 3.01 1.62", "O -1.76 3.02 1.62", "O 0.30 5.05 0.51", "O 0.32 3.13 -1.19", "Ti 0.29 1.41 -1.55", "O 0.29 3.02 3.37", "O 0.20 -2.63 -3.28"], "next_state_found": {"method": "HSE06", "higher_by_eV": {"HSE06": 0.41}, "net_spin_μB": 2, "structure": "One Mg lies 0.59 Å from a 6-fold site of Ti, with 6 O at 1.87 to 2.33 Å. One Y lies on a 6-fold site of Ti, with 6 O at 2.10 to 2.45 Å. Those two atoms are 3.21 Å apart. Of the host's other atoms, these have drawn together: O–O from 2.46 to 1.31 Å. Of the host's other atoms, these have drawn apart: Ti–O from 1.93 to 2.86 Å. Its largest moments, in μB, are 0.88 on O, 0.54 on O and 0.44 on O."}}, {"method": "HSE06", "charge": 0, "stable_for_fermi_levels_eV": [0.86, 1.34], "net_spin_μB": 1, "structure": "One O lies between the sites, with 1 O at 1.30 Å and 1 Ti at 2.09 Å. One Mg lies on a 6-fold site of Ti, with 5 O at 1.96 to 2.03 Å. One Y lies on a 6-fold site of Ti, with 6 O at 2.13 to 2.25 Å. A 3-fold site of O is empty, 1.36 Å from the O, 2.09 Å from the Mg and 4.12 Å from the Y. Its largest moments, in μB, are 0.58 on O and 0.38 on O.", "energy_eV": {"HSE06": -769.501}, "of_which_Kumagai_Oba_correction_eV": 0, "nearest_atoms": ["O -0.89 -1.34 -1.20", "Mg 0.30 -0.82 1.15", "Y 0.30 2.90 0.99", "O -1.54 -2.46 -1.39", "O 0.29 0.85 0.13", "O 0.44 -2.70 0.50", "O 2.26 -0.72 1.53", "O -1.67 -0.76 1.54", "O 0.30 -0.68 3.18", "Ti 0.50 -2.90 -1.35", "O 2.33 3.01 1.60", "O -1.74 3.01 1.60", "O 0.30 5.05 0.50", "Ti 0.29 1.41 -1.56", "O 0.32 3.13 -1.23", "O 0.29 3.00 3.24", "O 0.21 -2.64 -3.28"], "next_state_found": {"method": "HSE06", "higher_by_eV": {"HSE06": 0.12}, "net_spin_μB": 1, "structure": "One Mg lies 0.34 Å from a 6-fold site of Ti, with 6 O at 1.88 to 2.19 Å. One Y lies on a 6-fold site of Ti, with 6 O at 2.12 to 2.25 Å. One O lies 0.96 Å from a 3-fold site of O, with 1 O at 1.30 Å, 1 Mg at 2.00 Å and 1 Ti at 2.00 Å. A 3-fold site of O is empty, 2.23 Å from the Mg, 4.23 Å from the Y and 1.51 Å from the O. Of the host's other atoms, these have drawn apart: Ti–O from 1.99 to 2.80 Å. Its largest moments, in μB, are 0.54 on O and 0.41 on O."}}, {"method": "HSE06", "charge": -1, "stable_for_fermi_levels_eV": [1.34, 1.45], "net_spin_μB": 0, "structure": "One Mg lies on a 6-fold site of Ti, with 6 O at 1.93 to 2.07 Å. One Y lies on a 6-fold site of Ti, with 6 O at 2.13 to 2.26 Å. Those two atoms are 3.89 Å apart. Of the host's other atoms, these have drawn together: O–O from 2.46 to 1.46 Å. Of the host's other atoms, these have drawn apart: Ti–O from 1.93 to 2.67 Å.", "energy_eV": {"HSE06": -768.163}, "of_which_Kumagai_Oba_correction_eV": 0.013, "nearest_atoms": ["Mg 0.00 -1.94 0.13", "Y 0.00 1.94 -0.13", "O 0.00 -3.74 -0.58", "O 1.95 -1.73 0.46", "O -1.95 -1.72 0.47", "O 0.01 -1.69 2.12", "O 0.00 -0.18 -0.87", "O 0.00 -1.27 -1.83", "O 2.03 2.01 0.51", "O -2.03 2.01 0.51", "O 0.02 4.06 -0.57", "O 0.01 2.14 -2.31", "O 0.00 2.04 2.13"], "next_state_found": {"method": "HSE06", "higher_by_eV": {"HSE06": 0.04}, "net_spin_μB": 0, "structure": "One O lies between the sites, with 1 O at 1.43 Å and 1 Ti at 1.91 Å. One Mg lies on a 6-fold site of Ti, with 5 O at 1.96 to 2.08 Å. One Y lies on a 6-fold site of Ti, with 6 O at 2.13 to 2.25 Å. A 3-fold site of O is empty, 1.15 Å from the O, 2.02 Å from the Mg and 4.12 Å from the Y."}}, {"method": "HSE06", "charge": -2, "stable_for_fermi_levels_eV": null, "net_spin_μB": 1, "structure": "One Mg lies on a 6-fold site of Ti, with 6 O at 1.97 to 2.13 Å. One Y lies on a 6-fold site of Ti, with 6 O at 2.11 to 2.32 Å. Those two atoms are 3.18 Å apart. Its largest moments, in μB, are 0.90 on O.", "energy_eV": {"HSE06": -766.362}, "of_which_Kumagai_Oba_correction_eV": 0.068}, {"method": "HSE06", "charge": -3, "stable_for_fermi_levels_eV": [1.45, 3.65], "net_spin_μB": 0, "structure": "One Mg lies on a 6-fold site of Ti, with 6 O at 2.00 to 2.08 Å. One Y lies on a 6-fold site of Ti, with 6 O at 2.10 to 2.26 Å. Those two atoms are 3.10 Å apart.", "energy_eV": {"HSE06": -765.256}, "of_which_Kumagai_Oba_correction_eV": 0.179, "nearest_atoms": ["Mg 0.00 0.97 1.21", "Y 0.00 -0.97 -1.21", "O -1.97 0.92 1.62", "O 1.96 0.91 1.62", "O -0.01 1.10 -0.80", "O 0.01 2.94 0.76", "O 0.00 0.93 3.29", "O 0.00 -1.10 0.98", "O 2.05 -1.02 -1.82", "O -2.05 -1.02 -1.82", "O -0.01 -3.06 -0.71", "O 0.00 -1.00 -3.47"], "next_state_found": {"method": "HSE06", "higher_by_eV": {"HSE06": 0.03}, "net_spin_μB": 0, "structure": "One Mg lies on a 6-fold site of Ti, with 6 O at 1.94 to 2.24 Å. One Y lies on a 6-fold site of Ti, with 6 O at 2.10 to 2.24 Å. Those two atoms are 3.84 Å apart."}}], "search": {"charges_tried": [-5, -4, -3, -2, -1, 0, 1, 2], "r2SCAN_relaxations_in_the_small_cell": 399, "r2SCAN_relaxations_in_the_main_cell": 47, "HSE06_relaxations": 45}, "host_crystal": {"lattice": "relaxed in r²SCAN", "primitive_cell_Å": ["-3.7778 0.0000 0.0000", "0.0000 -3.7778 0.0000", "1.8889 1.8889 4.7916"], "atoms_Å": ["Ti 0.0000 -0.9445 1.1979", "Ti -1.8889 -0.9445 3.5937", "O 0.0000 -2.8334 0.7885", "O -1.8889 0.9445 4.0031", "O 0.0000 -0.9445 3.1843", "O -1.8889 -0.9445 1.6073"], "static_permittivity_in_r2SCAN_xx_yy_zz": [57.0, 57.0, 27.0], "supercells": {"small": {"atoms": 72, "nearest_image_Å": 9.6}, "main": {"atoms": 162, "nearest_image_Å": 12.8, "matrix": [[2, -1, 2], [1, -2, -2], [4, 1, 1]], "k_point": [0.23, -0.23, -0.208]}, "large": {"atoms": 324, "nearest_image_Å": 16.5}}}, "notes_on_the_results": {"notes_with_values_in_HSE06_unless_they_name_another_method": ["Mg_Ti–Y_Ti(+1) has more of the host's atoms off their sites than at -3, so its further carriers may be held by the rearranged host as much as by the defect.", "Mg_Ti–Y_Ti(+1) wasn't searched in full, and its shape wasn't carried to further charges.", "Mg_Ti–Y_Ti(0) has more of the host's atoms off their sites than at -3, so its further carriers may be held by the rearranged host as much as by the defect.", "Mg_Ti–Y_Ti(+2) has a state in which atoms of the host have joined or left their sites to take the further holes, which isn't counted. It would lie under the less positive charges for a Fermi level below 0.58 eV.", "Mg_Ti(+2) has more bonds between the host's anions than at -2, so its further holes may be held by the rearranged host as much as by the defect.", "Mg_Ti(+1) has more bonds between the host's anions than at -2, so its further holes may be held by the rearranged host as much as by the defect.", "Mg_Ti(+1) has a state in which atoms of the host have joined or left their sites to take the further holes, which isn't counted. It would lie under the less positive charges for a Fermi level below 1.26 eV. The state that is given lies 0.76 eV above it.", "Mg_Ti(+2) has a state in which atoms of the host have joined or left their sites to take the further holes, which isn't counted. It would lie under the less positive charges for a Fermi level below 1.14 eV. The state that is given lies 1.00 eV above it.", "Mg_Ti(+3) has a state in which atoms of the host have joined or left their sites to take the further holes, which isn't counted. It would lie under the less positive charges for a Fermi level below 1.11 eV.", "Mg_Ti(+4) has a state in which atoms of the host have joined or left their sites to take the further holes, which isn't counted. It would lie under the less positive charges for a Fermi level below 0.94 eV.", "Y_Ti(+1) has a state in which atoms of the host have joined or left their sites to take the further holes, which isn't counted. It would lie under the less positive charges for a Fermi level below 1.15 eV. The state that is given lies 0.50 eV above it.", "Y_Ti(+2) has a state in which atoms of the host have joined or left their sites to take the further holes, which isn't counted. It would lie under the less positive charges for a Fermi level below 1.11 eV.", "In HSE06 the host traps a hole by itself, 0.51 eV from the band's edge, so a further one that a defect holds no more than 0.05 eV deeper isn't counted."]}, "run_times": ["search of many r²SCAN relaxations, four at a time, in the small cell, 11 runs (72 atoms): 709 to 2,057 s each on 16 vCPUs (AMD EPYC).", "r²SCAN relaxation, in the main cell, 48 runs: 55 to 579 s each on 8 vCPUs (AMD EPYC, Intel Xeon).", "HSE06 band edges, in the primitive cell (6 atoms): 9 s on 32 vCPUs (AMD EPYC).", "r²SCAN band edges, in the primitive cell, 2 runs (6 atoms): 6 to 23 s each on 32 vCPUs (AMD EPYC).", "HSE06 relaxation, in the main cell, 46 runs: 6 to 27 s each on one H100.", "r²SCAN relaxation, in the large cell, 5 runs: 5 to 18 s each on one H100."]}